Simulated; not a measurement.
{"formula": "Ti4GeSi7", "space_group": "P-1", "property": "orbital make-up of the electronic states", "method": {"name": "r²SCAN, with Löwdin's projections of the states", "program": "our DFT code", "known_error": "In our tests on 61 crystals, our DFT code and VASP agreed within 0.05 eV on a centre and 1 point on a share nine times in ten, but another choice of orbitals often changes a share by 10 to 60% of itself, and typically moves a centre by 0.1 eV, or by 0.3 for an early metal's d and 0.7 for a metal's p."}, "notes": ["Our DFT code projects the states on free atoms' orbitals, made orthogonal by Löwdin's method, and our own script averages over energy, so counts and shares are approximate.", "A shell's centre is the mean energy of the middle 80% of its filled states, over all its element's atoms, and its marks are the means around their 10% and 90% points. Its count includes its share of the bonds, so a formally empty shell has one too.", "Energies are from the Fermi level, and states are counted down to −17 eV. A shell may have gaps between its marks, so its centre is a mean and needn't be a level. Weight in a distant band can pull a mark far out, and the centre too.", "Densities of states are of both spins, and are converged to about 5%, except beside narrow peaks and in dips. Those at the Fermi level are averaged over about 0.1 eV, so beside a steep edge they take in its tail.", "The rest of the states lies in shells that aren't named, such as most elements' outer s, or in no orbital, as between the atoms. Most metals' empty p shells aren't projected on, so their neighbours' counts and shares take in part of that weight."], "values": {"filled_shells": {"Ti 3d": {"electrons_per_atom": 3.2, "centre_eV": -2.49, "lower_mark_eV": -6.5, "upper_mark_eV": -0.6}, "Ge 4s": {"electrons_per_atom": 1.3, "centre_eV": -9.62, "lower_mark_eV": -12.4, "upper_mark_eV": -4.1}, "Ge 4p": {"electrons_per_atom": 2.9, "centre_eV": -4.48, "lower_mark_eV": -9.2, "upper_mark_eV": -1.9}, "Si 3p": {"electrons_per_atom": 2.8, "centre_eV": -4.52, "lower_mark_eV": -9.7, "upper_mark_eV": -1.7}}, "states_at_the_fermi_level_per_eV_per_atom": 0.23, "mean_states_per_eV_per_atom_in_ranges_from_the_fermi_level": {"−1.5 to 0 eV": 0.31, "−0.3 to 0 eV": 0.26, "0 to 0.3 eV": 0.25, "0 to 1.5 eV": 0.5}, "shares_at_the_fermi_level_percent": {"Ti 3d": 73, "Si 3p": 18, "Ge 4p": 2, "the rest": 7}, "states_at_the_fermi_level_per_eV_per_atom_of_its_element": {"Ti 3d": 0.5, "Ge 4s": 0.006, "Ge 4p": 0.059, "Si 3p": 0.069}}, "structure": {"cell": {"a": 7.152, "b": 7.91, "c": 7.931, "alpha": 89.77, "beta": 63.2, "gamma": 63.12}, "sites": [["Ti", "2i", 0.0044, 0.2903, 0.4467], ["Ti", "2i", 0.2472, 0.7085, 0.0511], ["Ti", "2i", 0.2579, 0.29, 0.9482], ["Ti", "2i", 0.4922, 0.7085, 0.553], ["Ge", "2i", 0.0746, 0.3806, 0.7202], ["Si", "2i", 0.062, 0.9993, 0.6249], ["Si", "2i", 0.175, 0.6223, 0.7817], ["Si", "2i", 0.1875, -0.0003, 0.8752], ["Si", "2i", 0.3129, 0.9994, 0.1247], ["Si", "2i", 0.3279, 0.3776, 0.2205], ["Si", "2i", 0.4295, 0.6127, 0.2782], ["Si", "2i", 0.4366, 0.0002, 0.3748]], "relaxed_in": "r²SCAN", "starting_structure": "an ordered model of a disordered alloy, made by putting other elements into a structure from the Materials Project or the Crystallography Open Database and relaxing it with the learned potential PET-OMat"}, "ground_state": {"method": "r²SCAN", "program": "our DFT code", "energy_above_hull_meV_per_atom": 21, "magnetic_order": "none"}, "notes_on_the_results": {"notes": ["Within 1.5 eV of the Fermi level the density of states, per eV and atom and averaged over about 0.1 eV, is highest (0.81) at the upper end of that range. Within 1.5 eV of the Fermi level it is lowest (0.18) at −0.40 eV."]}, "run_times": {"this_property": ["Our DFT code, r²SCAN single point with density of states (24 atoms, 150 k-points, 1,100-point k-mesh for the density of states): 1.9 min on 16 vCPUs (AMD EPYC)."]}}